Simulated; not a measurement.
{"formula": "Y5PS5", "space_group": "C2/m", "property": "Bader charges", "method": {"name": "r²SCAN, with Bader's analysis of the density", "program": "our DFT code", "known_error": "In our tests on over 100 crystals, our DFT code's and VASP's mean charges of an element differed by 0.01 e in the median, and by about 0.3 e at most, in perchlorates, where our DFT code's match a calculation with all the electrons."}, "notes": ["Sites are numbered by element in the order of the structure's list, and are given only where an element's atoms differ by 0.05 e or more.", "A Bader charge is not an oxidation state: in a salt it's usually smaller, and in an alloy it also counts how the atoms share the space.", "Our own script averages the atoms' charges, and gives any maximum of the density on a bond between two like atoms of a non-metal or metalloid to those atoms.", "Electrons between the atoms, as in an electride, count as an atom's unless the density has a maximum there."], "structure": {"cell": {"a": 12.453, "b": 5.532, "c": 7.852, "beta": 108.38}, "sites": [["Y", "2a", 0, 0, 0], ["Y", "4i", 0.3365, 0, 0.6657], ["Y", "4i", 0.341, 0, 0.174], ["P", "2b", 0, 0.5, 0], ["S", "2d", 0, 0.5, 0.5], ["S", "4i", 0.1706, 0, 0.3321], ["S", "4i", 0.1717, 0, 0.8404]], "relaxed_in": "r²SCAN", "starting_structure": "a calculated one from the Alexandria database"}, "values": {"mean_charges_e": {"Y": 1.88, "P": -2.04, "S": -1.47}, "charges_of_unlike_sites_e": {"Y1": 1.84, "Y2": 1.89, "Y3": 1.9, "S1": -1.42, "S2": -1.5, "S3": -1.48}, "mean_basin_volumes_Å3": {"Y": 14.9, "P": 30.0, "S": 30.4}}, "ground_state": {"method": "r²SCAN", "program": "our DFT code", "energy_above_hull_meV_per_atom": 0, "magnetic_order": "none"}, "run_times": {"this_property": ["Our DFT code, r²SCAN single point with Bader charges (11 atoms, 405 k-points): 13 s on 16 vCPUs (AMD EPYC)."]}}